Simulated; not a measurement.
{"formula": "Rh2SnSb", "space_group": "Pmn2_1", "property": "electric field gradients and quadrupole couplings", "method": {"name": "r²SCAN", "program": "dft", "known_error": "In our tests on 74 crystals, 83 quadrupole couplings of various elements lay typically 10% from the measured ones, and within 25% four times in five, though small ones can be far off."}, "notes": ["The gradients are for atoms at rest. Vzz is the tensor's principal value of largest size. A coupling is the size of eQVzz/h, for the isotope's tabulated quadrupole moment Q (Stone, IAEA, INDC(NDS)-0833, 2021). A site's number counts its element's sites in the structure's order.", "Spin–orbit coupling is left out, which can move the gradients at and beside Sn and Sb. In our tests it moved some heavy elements' by next to nothing, and Bi's in Bi₂Se₃ by over half."], "caution": "Some of these results are doubtful; see the notes after them.", "structure": {"cell": {"a": 3.87, "b": 5.843, "c": 6.557}, "sites": [["Rh", "2a", 0, 0.2393, 0], ["Rh", "2a", 0, 0.7489, 0.0924], ["Sn", "2a", 0, 0.5482, 0.7079], ["Sb", "2a", 0, 0.0556, 0.38]], "relaxed_in": "r²SCAN", "starting_structure": "a calculated one from the Open Quantum Materials Database"}, "values": {"sites": {"Rh1": {"Vzz_1e21_V_per_m2": 2.93, "asymmetry": 0.16}, "Rh2": {"Vzz_1e21_V_per_m2": 4.39, "asymmetry": 0.19}, "Sn": {"Vzz_1e21_V_per_m2": 10.4, "asymmetry": 0.74}, "Sb": {"Vzz_1e21_V_per_m2": -9.8, "asymmetry": 0.85, "Vzz_axis": "towards a neighbouring Rh", "isotope": "121Sb", "quadrupole_coupling_size_MHz": 129, "highest_NQR_line_MHz": 34.9}}}, "ground_state": {"method": "r²SCAN", "program": "dft", "energy_above_hull_meV_per_atom": 0, "magnetic_order": "none"}, "notes_on_the_results": {"notes": ["By Löwdin's projections, Sb's p orbital along the axis of Vzz holds 1.11 electrons, and the two across it 1.04 each on average. These counts move charge from anions to cations, so they compare only between sites with like neighbours, and to about 0.03 electron. In our tests an imbalance of under 0.2 electron followed the gradient poorly.", "At Rh1, Rh2 and Sn, a coarser mesh of k-points may change the gradient by up to a quarter, or by 0.04 × 10²¹ V/m² where it is small.", "Where the asymmetry is near 1, Vzz's sign and axis say little."]}, "run_times": {"this_property": ["r²SCAN single point with electric field gradients, 2 runs (8 atoms): 18 s (1,232 k-points) and 32 s (2,700 k-points) on 16 vCPUs (AMD EPYC).", "r²SCAN single point (8 atoms, 600 k-points): 73 s on 4 vCPUs (Intel Xeon).", "Together these used 18 vCPU-minutes."]}}